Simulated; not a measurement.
{"formula": "CuScHfS4", "space_group": "Imma", "property": "point defect", "of": {"defect": "Sc on Cu's site"}, "method": {"name": "HSE06 supercell at one k-point, with the atoms held where r²SCAN left them after a search in PBEsol, and corrected for its size", "program": "VASP 6.6.1, with our DFT code for the band gap and the permittivities, and pydefect 0.10.1 for the correction"}, "notes": ["Only the nearest neighbours are listed, so longer bonds may be left out.", "A shallow level's depth isn't the hybrid's own, since the model takes its mass and permittivity from the study in r²SCAN.", "The remaining notes are on the crystal's structure and ground state.", "r²SCAN puts Cu's and Ag's filled d levels too high, so such a compound's gap is typically 0.6 to 1.1 eV too narrow, and can close."], "caution": "Some of these results are doubtful; see the notes after them.", "values": {"host_band_gap_eV": 0.9, "stable_charges": [2, 1, 0], "further_charges_may_be_stable": true, "transition_levels": [{"charges": "+2/+1", "above_valence_band_eV": 0.87, "below_conduction_band_eV": 0.03, "kind": "shallow donor"}, {"charges": "+1/0", "above_valence_band_eV": 0.9, "below_conduction_band_eV": 0.0, "kind": "shallow donor"}]}, "structure": {"cell": {"a": 7.343, "b": 7.343, "c": 10.401}, "sites": [["Cu", "4e", 0, 0.25, 0.6202], ["Sc", "4a", 0, 0, 0], ["Hf", "4c", 0.25, 0.25, 0.25], ["S", "8h", 0, 0.0076, 0.2493], ["S", "8i", 0.2442, 0.25, 0.0066]], "relaxed_in": "r²SCAN", "starting_structure": "a calculated one from the Alexandria database"}, "ground_state": {"method": "r²SCAN", "program": "our DFT code", "energy_above_hull_meV_per_atom": 0, "magnetic_order": "none"}, "notes_on_the_results": {"notes": ["Charges from +2 to 0 were calculated, in a supercell of 56 atoms whose images lie 10.4 Å apart. There, at one mean-value k-point, away from Γ, VASP relaxed eleven defect structures with PBEsol, and then, with r²SCAN, the best at each charge that the defect held. A relaxation stops, often at its first step in the second functional, once it is predicted to gain under 4 meV more in the first or 8 meV in the second, and that gain is counted. One that runs out of steps may have up to 50 meV left. The size correction (after Kumagai and Oba) uses a static permittivity of 18 to 27 by axis, from our DFT code's perturbation theory with r²SCAN. That functional gives this crystal a direct gap of only 0.18 eV, so the permittivity is a rough one, from a coarse k-mesh that avoids the points of high symmetry.", "VASP then ran HSE06 on two of the defect's structures and on the perfect cell, with the atoms held. Those are the states that were stable in r²SCAN or might become so, with any other spin that lay lowest in PBEsol but that neither of the two could hold, and the hybrid hasn't tested any other charge. The valence-band top is the perfect cell's highest level, moved by r²SCAN's step from its k-point to the true top, and the gap of 0.9 eV is HSE06's by our DFT code. These values leave out spin–orbit coupling, which hardly changes the ground state's gap.", "As the Fermi level rises through the gap, the defect's charge goes from +2 to +1, then 0. (+2/+1) is shallow: no deeper state of its electron was found, and a hydrogen-like model with a calculated band mass of 0.22 free-electron masses binds it by roughly 0.027 eV. (+1/0) is shallow: no deeper state of its electron was found, and a hydrogen-like model with a calculated band mass of 0.22 free-electron masses binds it by under 0.01 eV. No negative state was found to be stable in the gap.", "Counting from the valence-band top, the study from r²SCAN's energies, in the same gap, has (+2/+1) shallow, about 0.027 eV from the conduction-band bottom by a hydrogen-like model; (+1/0) shallow, under 0.01 eV from the conduction-band bottom by a hydrogen-like model.", "At a charge of +2, it has 6 S at 2.51 to 2.69 Å and 1 Cu at 2.72 Å, where Cu had 4 S at 2.29 to 2.33 Å (of which 1 S is now 4.27 Å away), and lies 1.9 Å off the site.", "In HSE06 some of the charge is in a band at a charge of +1, so that state is left out.", "Where Sc has a partly filled d or f shell, its levels are less sure, since its structures and spins come from semilocal functionals, and a hybrid too can misplace such a shell. No run was made at a negative charge, since the search stops where PBEsol shows no level of the defect's own for more electrons, so such a state isn't ruled out.", "These further numbers aren't settled. A state at a charge of +1 isn't counted, since some of the charge is in a band. If it is counted, then by HSE06's own states, at +2 and +1, (+2/+1) lies 0.26 eV inside the conduction band. The energy of so spread an electron depends on the cell. At its one k-point, the perfect crystal's lowest empty level lies 0.59 eV above the conduction-band bottom, and the electron gains up to 0.12 eV by exchange with itself."], "on_the_method": {"known_error": "This sort of defect wasn't checked systematically, but donors' levels deeper than 0.1 eV were 0.3 eV from measured ones on average, and anion vacancies' 0.5 eV."}}, "run_times": {"this_property": ["Our DFT code, r²SCAN single point (14 atoms, 3×3×3 k-mesh): 8 s on 4 vCPUs (Intel Xeon).", "Our DFT code, HSE06 single point, 2 runs (14 atoms, 4×4×4 k-mesh): 56 to 70 s each on 16 vCPUs (Intel Xeon).", "Our DFT code, HSE06 single point with band energies (14 atoms, 4×4×4 k-mesh, bands at 4 k-points): 2.4 min on 16 vCPUs (Intel Xeon).", "Our DFT code, r²SCAN single point with band energies (14 atoms, 4×4×4 k-mesh, bands at 4 k-points): 14 s on 4 vCPUs (Intel Xeon).", "Our DFT code, r²SCAN DFPT permittivity and Born charges with their ground state (14 atoms, 3×3×3 k-mesh): 2.5 min on 16 vCPUs (Intel Xeon).", "Our DFT code, r²SCAN DFPT Γ-point phonons with their ground state (14 atoms, 3×3×3 k-mesh): 11 min on 16 vCPUs (Intel Xeon).", "pydefect, finite-size charge corrections, 9 runs: 1 to 2 s each on 4 vCPUs (AMD EPYC), summing to 12 s.", "Its runs, timed or not, include those on the perfect crystal, and the semilocal search for the defect's structures."]}}